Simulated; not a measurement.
{"formula": "Ba2NbN3", "space_group": "Cmce", "property": "relaxed structure and formation energy", "method": {"name": "r²SCAN", "program": "dft", "known_error": "On compounds other than oxides and halides in our tests, it missed measured formation enthalpies by 0.06 eV per atom and volumes by 1.6% on average. Its competing phases and elements may have used any of our builds. Put on one zero, their energies agreed within 0.13 meV per atom in nine of ten, but about one magnetic run in fifty ended in another state."}, "notes": ["A learned potential took the relaxation's first steps, and DFT finished it. No distortion of lower symmetry was looked for, except any that an order of spins or orbitals brings, so the crystal may be unstable against one.", "The hull is built from a list of measured and predicted phases of these elements, in the same method. Most of those were relaxed by a learned potential and then loosely by DFT, which in a few left the potential's cell as it was.", "In our tests the cohesive energies of 22 transition metals missed by 0.4 eV per atom on average, and a compound carries its elements' errors in proportion.", "A label such as Ba1 counts that element's sites, in the structure's order.", "The formation energy is relative to bcc Ba, bcc Nb and N₂ molecules.", "The gap in r²SCAN is typically 20 to 30% too narrow, by our tests."], "caution": "Some of these results are doubtful; see the notes after them.", "values": {"formation_energy_eV_per_atom": -1.253, "energy_above_hull_meV_per_atom": 6, "cohesive_energy_eV_per_atom": 5.4, "band_gap_eV": 2.29, "gap_is_direct": true, "least_direct_gap_eV": 2.29, "density_g_per_cm3": 5.59, "volume_Å3_per_atom": 20.29, "magnetic_order": "none", "dimensions_of_bonding": 3, "is_polar": false, "nearest_neighbours_Å": {"Nb–N": 1.91, "Ba–N": 2.78}, "neighbours": {"Ba1": "7 N (5 at 2.80 to 3.12 and 2 at 3.51 Å) and 1 Nb at 3.46 Å [2 more N at 3.78 Å]", "Ba2": "7 N at 2.78 to 3.13 Å", "Nb": "4 N (1 at 1.91, 1 at 1.92 and 2 at 1.97 Å) [NbN₄ tetrahedron, angles 103 to 112°]", "N1": "2 Nb at 1.97 Å (152° apart) and 4 Ba (2 at 2.90 and 2 at 3.51 Å)", "N2": "1 Nb at 1.92 Å and 5 Ba at 2.78 to 3.12 Å", "N3": "1 Nb at 1.91 Å and 5 Ba at 2.80 to 3.13 Å"}, "shortest_distances_of_other_pairs_Å": {"Ba–Ba": 3.81, "Nb–Nb": 3.83}, "lowest_mixture_of_other_formulas": [{"formula": "Ba16Nb5N19", "space_group": "P-1", "share_of_atoms": 0.741, "formation_energy_eV_per_atom": -1.122, "structure_is_from": "the Materials Project"}, {"formula": "BaNb2N4", "space_group": "Pa-3", "share_of_atoms": 0.259, "formation_energy_eV_per_atom": -1.197, "structure_is_from": "the Materials Project"}], "energy_above_that_mixture_meV_per_atom": -111}, "structure": {"cell": {"a": 6.17, "b": 11.899, "c": 13.262}, "sites": [["Ba", "8f", 0, 0.0532, 0.142], ["Ba", "8f", 0, 0.1346, 0.5781], ["Nb", "8f", 0, 0.2486, 0.3356], ["N", "8e", 0.25, 0.2889, 0.25], ["N", "8f", 0, 0.0914, 0.3686], ["N", "8f", 0, 0.1587, 0.953]], "relaxed_in": "r²SCAN", "before_relaxation": {"source": "a guess, made by putting other elements into another crystal's structure, and relaxing or resizing it with learned potentials", "space_group": "Cmce", "cell": {"a": 6.18, "b": 11.87, "c": 13.247}, "sites": [["Ba", "8f", 0, 0.0539, 0.1409], ["Ba", "8f", 0, 0.1349, 0.5789], ["Nb", "8f", 0, 0.2471, 0.3366], ["N", "8e", 0.25, 0.2853, 0.25], ["N", "8f", 0, 0.09, 0.3707], ["N", "8f", 0, 0.1586, 0.9535]]}}, "notes_on_the_results": {"notes": ["Through its 7 N, Ba1 shares faces with 3 Ba and 1 Nb, edges with 5 Ba and 2 Nb, and corners with 7 Ba and 2 Nb. Through its 7 N, Ba2 shares a face with 1 Ba, edges with 7 Ba and 4 Nb, and corners with 9 Ba and 1 Nb. Through its 4 N, Nb shares a face with 1 Ba, edges with 6 Ba, and corners with 3 Ba and 2 Nb (Nb–N–Nb 152°).", "The crystal lies 6 meV per atom above another structure of this formula, one from the Materials Project in space group C2/c. That structure has a formation energy of −1.258 eV per atom and 20.2 Å³ per atom, and is listed with 24 atoms in its primitive cell. On its own mesh of k-points, that structure's gap is 2.3 eV in r²SCAN. The Materials Project or the COD lists a sample in that space group.", "The relaxed crystal is itself among the listed phases, one built by analogy with a form of Ba₂VN₃.", "No moments survive from a start with parallel spins.", "The band gap is direct, at the zone-boundary point k = (0, 1, 0). Here k is in the reciprocal axes of the conventional cell."]}, "run_times": {"relaxation_and_ground_state": ["The learned potential PET-MAD, first guess at the structure, which DFT may not use (24 atoms): 16 s on 4 vCPUs (AMD EPYC).", "r²SCAN single point (24 atoms, 24 k-points, spin-polarised): 20 s on 4 vCPUs (Intel Xeon).", "r²SCAN single point (24 atoms, 108 k-points): 9 s on 16 vCPUs (AMD EPYC).", "r²SCAN relaxation (24 atoms, 24 k-points, 6 steps): 10 s on 16 vCPUs (AMD EPYC).", "r²SCAN single point with band energies (24 atoms, 24 k-points, bands at 40 k-points): 12 s on 16 vCPUs (AMD EPYC).", "r²SCAN single point with band energies (24 atoms, 24 k-points, bands at 4 k-points): 15 s on 4 vCPUs (Intel Xeon).", "Together these used 12 vCPU-minutes."]}}